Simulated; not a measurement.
{"formula": "Sc2NiGe", "space_group": "P2_1/m", "property": "Bader charges", "method": {"name": "r²SCAN, with Bader's analysis of the density", "program": "our DFT code", "known_error": "In our tests on over 100 crystals, our DFT code's and VASP's mean charges of an element differed by 0.01 e in the median, and by about 0.3 e at most, in perchlorates, where our DFT code's match a calculation with all the electrons."}, "notes": ["A Bader charge is not an oxidation state: in a salt it's usually smaller, and in an alloy it also counts how the atoms share the space.", "Our own script averages the atoms' charges, and gives any maximum of the density on a bond between two like atoms of a non-metal or metalloid to those atoms.", "Electrons between the atoms, as in an electride, count as an atom's unless the density has a maximum there."], "values": {"mean_charges_e": {"Sc": 1.53, "Ni": -1.44, "Ge": -1.62}, "mean_basin_volumes_Å3": {"Sc": 11.7, "Ni": 21.6, "Ge": 26.3}}, "structure": {"cell": {"a": 5.41, "b": 3.99, "c": 7.039, "beta": 110.25}, "sites": [["Sc", "2e", 0.2086, 0.25, 0.4437], ["Sc", "2e", 0.225, 0.25, 0.9111], ["Ni", "2e", 0.6356, 0.25, 0.2882], ["Ge", "2e", 0.6677, 0.25, 0.7891]], "relaxed_in": "r²SCAN", "starting_structure": "a calculated one from the Alexandria database"}, "ground_state": {"method": "r²SCAN", "program": "our DFT code", "energy_above_hull_meV_per_atom": 32, "magnetic_order": "none"}, "run_times": {"this_property": ["Our DFT code, r²SCAN single point with Bader charges (8 atoms, 630 k-points): 22 s on 16 vCPUs (AMD EPYC)."]}}